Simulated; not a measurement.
{"formula": "CeCd2MnO6", "space_group": "P2_1/c", "property": "altermagnetism and spin splitting", "method": {"name": "r²SCAN+U (U = 1 eV on Ce and 1.7 eV on Mn)", "program": "dft", "known_error": "Its classing of a given order agreed with a second analysis for all 137 antiferromagnets in our tests, and r²SCAN overstated the largest splitting by 40% in the one metal that we set against photoemission (Yang et al., arXiv:2405.12575)."}, "notes": ["These values belong to the calculated collinear order, which may well not be the real one, and another order would have others.", "The remaining notes are on the crystal's structure and ground state.", "In our tests on oxides, the gap in r²SCAN with a U missed measured ones by 0.5 eV on average, and was about as often too wide as too narrow.", "r²SCAN+U can choose the wrong magnetic order, or give one to a crystal that really has none."], "caution": "Some of these results are doubtful; see the notes after them.", "values": {"is_altermagnet": true, "largest_spin_moment_within_a_sphere_μB": 2.65, "wave_type": "d", "mean_splitting_in_the_top_1_eV_of_filled_states_eV": 0.025, "mean_splitting_in_the_bottom_1_eV_of_empty_states_eV": 0.01, "largest_splitting_in_those_filled_states_eV": 0.162, "is_clearly_below_other_sorts_of_order": false, "best_other_order_less_best_altermagnet_meV_per_magnetic_atom": 0.3}, "structure": {"cell": {"a": 5.466, "b": 5.627, "c": 9.611, "beta": 124.18}, "sites": [["Ce", "2a", 0, 0, 0], ["Cd", "4e", 0.2581, 0.0446, 0.7472], ["Mn", "2d", 0.5, 0, 0.5], ["O", "4e", 0.1625, 0.059, 0.2739], ["O", "4e", 0.2659, 0.6777, 0.052], ["O", "4e", 0.3984, 0.2172, 0.0682]], "relaxed_in": "r²SCAN+U (U = 1 eV on Ce and 1.7 eV on Mn)", "starting_structure": "a calculated one from the Alexandria database"}, "ground_state": {"method": "r²SCAN+U", "program": "dft", "energy_above_hull_meV_per_atom": 108, "magnetic_order": "antiferromagnetic"}, "notes_on_the_results": {"notes": ["In the calculated order, spins are parallel out to 5.47 Å, and opposed in all of the Mn–Mn pairs at 5.57 Å and in all at 5.60 Å. The real crystal's pattern can be another.", "It is an altermagnet, of d-wave type. No translation or inversion takes one spin's atoms to the other's, but a twofold screw rotation does. So the two spins' bands are split, with a sign that changes across two surfaces through Γ. Of the orders that were searched, the best that isn't an altermagnet lies within 0.5 meV per Mn of it, which is too close to rank. That compares the best order of each sort on the structure and k-points of the search's rougher runs, and so leaves out what each gains by relaxing. An order that alternates from cell to cell is no altermagnet. For each of the 7 distinct ways to double the cell, the one that is most like this order was also run, with no atom moved from this order's own relaxed structure. The lowest of those, which alternates across the (1 1 −1) planes, lies within 0.5 meV per Mn of it, which is too close to rank. The energy that is given for the best other order counts the lowest of the doubled cells too.", "The splittings leave out spin–orbit coupling, and are between each band and the same band of the other spin at its k-point. A mean splitting is over a mesh of 1,009 k-points that is skewed to keep off the planes where symmetry allows no splitting. The largest splitting found in the top 1 eV of the filled states is 0.16 eV, between −1.11 and −0.94 eV from the valence top, at a point near k = (0.3, 0.22, −0.23). Bands are paired in order of energy, which understates a splitting where they cross. Here k is in the reciprocal axes of the conventional cell."]}, "run_times": {"this_property": ["r²SCAN+U single point with band energies, 2 runs (20 atoms, 150 k-points, bands at 252 k-points, spin-polarised): 58 s to 3.0 min each on 16 vCPUs.", "r²SCAN+U single point, 8 runs (spin-polarised): from 25 s (20 atoms, 96 k-points) to 2.0 min (40 atoms, 48 k-points) on 16 vCPUs, summing to 7.1 min.", "Together these used 3.0 vCPU-hours."]}}